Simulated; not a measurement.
{"formula": "IrO2", "space_group": "Pa-3", "property": "surface energy and work function", "of": {"face": "(1 1 1)", "termination": "3 O, with O at 0.85 Å beneath it as cut"}, "method": {"name": "r²SCAN on a slab", "program": "dft", "known_error": "In our r²SCAN tests on four faces of Fe and Ni, work functions were 0.25 to 1.0 eV too low, and Fe's mean surface energy matched measurement; other magnets' are untested."}, "notes": ["The slab was started in the crystal's magnetic order, and no other was tried at the face.", "The surface stress is rough: in our test on one face of a metal, it went from 0.8 to 1.9 N/m with the mesh and the thickness.", "The cut breaks 14.5 Ir–O (2.00 Å) bonds per nm², for the two new faces together.", "The slab is bare and stoichiometric. A learned potential (PET-OMat) chose its cut and starting positions, from which r²SCAN relaxed it. A reconstruction may have been missed, and no other thickness was tried.", "The values leave out spin–orbit coupling.", "The remaining notes are on the crystal's structure and ground state.", "A real form can lie above another if it is made at high pressure or temperature. DFT can also misrank two forms, as r²SCAN puts rutile above anatase, and hcp Co above bcc.", "Without a U, r²SCAN can turn an insulating oxide or halide with moments into a metal.", "r²SCAN can give a metal moments that are too large, or that the real one lacks, and can choose the wrong order."], "caution": "The crystal's structure or ground state is in some doubt; see the notes after the results.", "values": {"surface_energy_J_per_m2": 1.83, "work_function_eV": 5.98, "tensile_surface_stress_averaged_over_directions_N_per_m": 2.3, "outer_atoms_move_out_from_slab_middle_A": {"O": -0.05}}, "structure": {"cell": {"a": 4.884}, "sites": [["Ir", "4a", 0, 0, 0], ["O", "8c", 0.3494, 0.3494, 0.3494]], "relaxed_in": "r²SCAN", "starting_structure": "a calculated one from the Materials Project", "slab": {"atoms": 48, "thickness_A": 11.3, "surface_cell": {"a": 6.91, "b": 6.91, "gamma": 60.0}}}, "ground_state": {"method": "r²SCAN", "program": "dft", "energy_above_hull_meV_per_atom": 82, "magnetic_order": "ferromagnetic"}, "notes_on_the_results": {"notes": ["The remaining notes are on the crystal's structure and ground state.", "The crystal lies 82 meV per atom above another structure of this formula, a measured one (COD 2101854) in space group P4_2/mnm.", "Spin–orbit coupling takes the ground state's density of states at the Fermi level from 0.48 to 0.60 per eV per atom."]}, "run_times": {"this_property": ["The learned potential PET-OMat, first guess at the structure, which DFT may not use (12 atoms): 9 s on 4 vCPUs (Intel Xeon).", "The learned potential PET-OMat, screening and relaxations of candidate slabs, 3 runs (at most 96 atoms): from 70 s (1 face) to 3.2 min (8 faces) on 16 vCPUs (AMD EPYC), summing to 5.7 min.", "r²SCAN relaxation in a fixed cell, 3 runs (spin-polarised, cell with vacuum): from 53 s (48 atoms, 36 k-points, 5 steps) to 3.9 min (36 atoms, 64 k-points, 7 steps) on 16 vCPUs, summing to 7.5 min.", "r²SCAN single point, 6 runs (spin-polarised): from 29 s (12 atoms, 2,016 k-points) to 3.9 min (36 atoms, 96 k-points, cell with vacuum) on 16 vCPUs, summing to 8.9 min.", "Together these used 5.9 vCPU-hours.", "These runs were for 3 cuts of its faces together."]}}